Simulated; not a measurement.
{"material": "amorphous SiO₂/largely crystalline HfO₂ with an oxide layer of 50% Ge and 50% Sr, at 3.6×10¹⁴ cations/cm²", "family": "thinner and thicker dipole layers between amorphous silica and largely crystalline hafnia", "design": {"dopant": "Sr", "codopant": "Ge", "share": 50, "cations": 4}, "added_cations_1e14_per_cm2": {"Ge": 1.81, "Sr": 1.81}, "method": "Learned potentials made this structure. NEP89 quenched the two films, and PET-MAD relaxed them, and then, with every mass set to 25 u, melted the middle of the stack at 5000 K, held it at 3200 K for 4.5 ps, cooled it to 1400 K in 9 ps and then to 100 K, and relaxed it. r²SCAN at 500 eV (PAW, Γ point, dipole correction) then relaxed it for up to 12 steps, towards 0.12 eV/Å. Atoms tagged 0 stayed where the potentials put them, and those tagged 2 moved as one body. The undoped stacks' and crystalline oxides' values were calculated beforehand in the DFT code, with the same PAW files. A threshold shift is the vacuum step of a blank, which is the same stack with a layer of HfO₂, less this stack's. The blank's layer has as many cations as this one. What HSE06 adds to the blank is taken from a blank with eight. No cell was tested for whether bonds still join the silica to the hafnia.", "check_against_measurements": "At this dose the method failed its check. With La, Al and Y, mean shifts from the blank were 0.165 V off, where predicting no shift gives 0.166, though the three came out in the measured order. From the stack with no layer, which wasn't the check's zero, they were 0.05 V off. The measured values were interpolated or scaled from other doses, and the other elements and quantities are unchecked at this one. No measured shift was compared for Ge. Measured with Sr alone, in other stacks: the most negative of five caps of unknown dose (Kirsch et al., Applied Physics Letters, 2008), whose shifts were 0.25 to 0.6 V in size (Sivasubramani et al., VLSI Symposium 2007).", "limits": "There is no silicon channel, gate metal or fixed charge, and the layer was put at the interface by hand. The potentials have no explicit long-range electrostatics. PET-MAD's energies favour large dipoles more than r²SCAN's do, so it probably exaggerates differences between layers. The slab's free faces can set its gap. The melt's height is fixed by an assumed volume for each oxide, which the added thickness mostly repeats.", "note": "This is one small glass. Its step scatters from glass to glass by 0.6 to 1.2 V, depending on the layer, so only the mean of many is a prediction. A state's shares are as the DFT code divides it among the atoms, and another division would give other shares.", "zero_of_the_shifts": "The blank only adds HfO₂ to HfO₂, which should shift nothing, yet its vacuum step lies 0.21 ± 0.05 V from that of the stack with no layer, for an unknown cause. So the zero of these shifts is unsure by about that much, and those from the blank were mostly more negative than the measured ones.", "threshold_shift_of_all_cells_V": {"mean": -0.44, "standard_error": 0.072, "cells": 128, "mean_from_the_stack_with_no_layer": -0.226}, "r2SCAN": {"vacuum_step_hafnia_less_silica_eV": -2.025, "slab_gap_eV": 3.127, "highest_filled_state_shares": {"O": 0.95, "Si": 0.04, "Hf": 0.0, "Sr": 0.01, "Ge": 0.0}, "lowest_empty_state_shares": {"O": 0.49, "Si": 0.0, "Hf": 0.33, "Sr": 0.0, "Ge": 0.17}, "threshold_shift_V": 0.105, "largest_force_left_eV_per_angstrom": 0.053, "dopants": {"Ge": {"effective_coordination_number": 4.45, "oxygen_bond_angstrom": 1.809, "share_of_its_oxygens_on_Si": 0.11, "share_of_its_oxygens_on_Hf": 0.89}, "Sr": {"effective_coordination_number": 5.03, "oxygen_bond_angstrom": 2.542, "share_of_its_oxygens_on_Si": 0.64, "share_of_its_oxygens_on_Hf": 0.45}}, "Si_O_Si_bridges": 45, "oxygens_on_one_Si": 6, "O_O_bonds": 0}, "structure_from_the_learned_potentials": {"cell_angstrom": [10.5, 10.5, 28.0], "elements": "O O O O O O O O Si O Si O O O Si O Si O O Si O Si O O Si Si Si O O O Si O O O Si O Si O O O Si O O O O O O O O Si Si Si Si O Si O O O O Si O O Si O Si O Si O O O Si Si Hf O O Hf Hf O O O O Hf O O O O O Hf O Hf O O O O Hf O O Hf O Hf O Hf O O O O O O Hf O O O O Hf Hf Hf O Hf O O Hf O O O Hf O Hf O O O Hf Hf O O Hf O Hf O O O Hf O Hf O Sr Sr O Ge O O O Ge O O", "tags": "0010101011011011001010000001111001010101011010001010001011110011101010112121222212122121111211212112121222112222121121221121221221221121111212111111111111", "positions_angstrom": [[5.346, 7.885, 5.59], [6.791, 5.822, 5.991], [6.847, 8.058, 12.502], [0.037, 2.566, 6.806], [5.833, 5.73, 11.994], [3.437, 4.273, 8.225], [8.421, 5.162, 12.222], [1.665, 0.792, 5.838], [2.822, 7.341, 13.164], [6.609, 0.85, 10.503], [1.586, 2.216, 6.6], [7.181, 4.918, 9.894], [3.276, 10.45, 11.487], [2.336, 8.826, 7.336], [7.433, 10.296, 9.551], [1.625, 3.287, 9.984], [7.77, 0.373, 6.438], [4.191, 5.452, 5.966], [6.907, 3.14, 11.857], [1.474, 7.513, 7.813], [4.939, 1.657, 12.419], [8.383, 5.905, 6.26], [7.542, 0.557, 8.034], [5.347, 9.317, 7.786], [9.937, 8.491, 6.05], [5.214, 8.133, 8.901], [2.143, 9.734, 5.975], [0.28, 3.917, 12.128], [4.362, 7.807, 12.991], [4.765, 7.677, 10.398], [10.173, 10.251, 11.323], [5.153, 6.782, 7.986], [8.458, 3.424, 8.125], [2.465, 2.325, 12.214], [2.932, 2.97, 9.04], [1.928, 8.588, 13.753], [5.375, 6.476, 6.388], [1.03, 0.205, 14.914], [8.534, 5.994, 7.885], [2.319, 7.047, 11.692], [9.028, 3.075, 6.627], [7.289, 0.713, 13.103], [9.801, 4.802, 9.932], [8.937, 9.77, 6.139], [10.384, 6.68, 11.537], [9.098, 7.178, 5.513], [3.725, 9.862, 5.534], [1.899, 6.135, 7.033], [8.882, 10.175, 10.344], [8.52, 4.809, 8.995], [5.543, 7.43, 11.876], [2.922, 4.879, 6.794], [5.168, 9.394, 6.158], [10.449, 7.977, 7.504], [0.485, 9.338, 14.197], [0.84, 8.941, 5.271], [6.758, 8.804, 9.491], [0.212, 1.306, 11.278], [10.05, 9.752, 12.905], [1.099, 2.683, 11.407], [6.382, 10.398, 5.725], [2.355, 1.893, 7.986], [1.076, 7.557, 10.824], [4.014, 2.266, 10.003], [6.51, 1.546, 11.973], [8.192, 1.866, 5.93], [3.663, 1.462, 11.398], [2.261, 3.598, 6.002], [1.557, 7.128, 9.351], [8.988, 4.465, 5.775], [9.904, 5.137, 11.505], [6.987, 4.697, 11.48], [3.907, 2.509, 22.304], [9.231, 5.864, 16.867], [2.618, 4.262, 22.674], [7.267, 10.121, 14.812], [1.242, 4.261, 21.204], [0.12, 9.512, 20.908], [7.9, 6.004, 20.714], [7.894, 9.506, 20.713], [6.625, 2.374, 17.071], [3.904, 9.509, 22.305], [6.327, 6.072, 17.291], [5.373, 6.01, 20.906], [5.058, 7.759, 22.725], [4.033, 4.253, 18.928], [2.646, 9.51, 20.722], [5.578, 8.103, 17.136], [3.542, 5.016, 16.766], [0.032, 4.273, 17.45], [9.349, 2.716, 16.86], [7.864, 7.758, 22.666], [6.778, 0.852, 19.157], [6.725, 7.898, 19.014], [1.241, 7.762, 21.206], [6.752, 4.202, 18.955], [2.613, 0.76, 22.676], [2.618, 9.357, 18.581], [1.432, 7.67, 19.047], [3.91, 6.009, 22.302], [8.937, 0.191, 15.659], [6.493, 4.261, 21.199], [1.271, 5.986, 17.102], [10.304, 7.762, 22.729], [5.06, 4.26, 22.727], [2.616, 7.762, 22.677], [1.323, 2.557, 17.057], [9.214, 4.288, 18.912], [9.152, 9.509, 22.297], [2.65, 6.013, 20.721], [0.122, 2.512, 20.908], [5.368, 9.512, 20.909], [1.426, 4.25, 19.044], [9.154, 2.51, 22.298], [5.382, 4.108, 17.341], [0.006, 0.898, 16.643], [5.056, 0.761, 22.729], [2.688, 2.601, 18.58], [7.863, 0.762, 22.662], [10.303, 0.76, 22.726], [0.135, 7.633, 17.063], [6.774, 9.97, 17.14], [7.866, 4.263, 22.675], [9.134, 7.964, 18.33], [6.486, 0.761, 21.197], [7.896, 2.518, 20.714], [8.035, 9.671, 18.691], [0.125, 6.012, 20.913], [10.307, 4.259, 22.728], [3.916, 7.607, 18.425], [1.239, 0.761, 21.204], [9.154, 6.008, 22.3], [9.357, 0.679, 18.436], [6.86, 8.26, 15.441], [6.488, 7.761, 21.196], [5.47, 4.803, 15.17], [2.796, 5.944, 18.553], [4.327, 9.974, 17.571], [1.037, 9.517, 17.282], [2.648, 2.507, 20.722], [7.941, 6.048, 18.51], [5.37, 2.512, 20.908], [8.078, 2.483, 18.531], [1.969, 0.761, 19.073], [3.48, 0.082, 13.942], [7.448, 6.342, 14.303], [4.231, 2.162, 17.349], [5.478, 0.859, 17.067], [0.698, 9.118, 10.749], [5.506, 0.532, 15.297], [4.261, 7.493, 15.757], [4.048, 5.827, 15.279], [2.792, 5.975, 14.056], [10.278, 8.218, 15.155]]}, "structure_after_r2SCAN": {"cell_angstrom": [10.5, 10.5, 28.0], "elements": "O O O O O O O O Si O Si O O O Si O Si O O Si O Si O O Si Si Si O O O Si O O O Si O Si O O O Si O O O O O O O O Si Si Si Si O Si O O O O Si O O Si O Si O Si O O O Si Si Hf O O Hf Hf O O O O Hf O O O O O Hf O Hf O O O O Hf O O Hf O Hf O Hf O O O O O O Hf O O O O Hf Hf Hf O Hf O O Hf O O O Hf O Hf O O O Hf Hf O O Hf O Hf O O O Hf O Hf O Sr Sr O Ge O O O Ge O O", "tags": "0010101011011011001010000001111001010101011010001010001011110011101010112121222212122121111211212112121222112222121121221121221221221121111212111111111111", "positions_angstrom": [[5.346, 7.885, 5.59], [6.791, 5.822, 5.991], [6.87, 8.088, 12.292], [0.037, 2.566, 6.806], [5.727, 5.801, 11.912], [3.437, 4.273, 8.225], [8.375, 5.263, 12.228], [1.665, 0.792, 5.838], [2.806, 7.687, 13.132], [6.542, 0.894, 10.442], [1.586, 2.216, 6.6], [7.187, 5.035, 9.876], [3.226, 10.525, 11.671], [2.336, 8.826, 7.336], [7.403, 10.322, 9.541], [1.639, 3.406, 9.948], [7.77, 0.373, 6.438], [4.191, 5.452, 5.966], [6.851, 3.261, 11.736], [1.474, 7.513, 7.813], [4.957, 1.731, 12.407], [8.383, 5.905, 6.26], [7.542, 0.557, 8.034], [5.347, 9.317, 7.786], [9.937, 8.491, 6.05], [5.214, 8.133, 8.901], [2.143, 9.734, 5.975], [0.286, 4.045, 12.142], [4.388, 7.995, 12.916], [4.673, 7.743, 10.365], [10.17, 10.439, 11.261], [5.153, 6.782, 7.986], [8.458, 3.424, 8.125], [2.454, 2.478, 12.198], [2.932, 2.97, 9.04], [2.002, 8.98, 13.728], [5.375, 6.476, 6.388], [1.268, 0.761, 14.782], [8.534, 5.994, 7.885], [2.217, 7.24, 11.748], [9.028, 3.075, 6.627], [7.407, 0.95, 12.963], [9.782, 4.801, 9.955], [8.937, 9.77, 6.139], [10.309, 6.775, 11.499], [9.098, 7.178, 5.513], [3.725, 9.862, 5.534], [1.899, 6.135, 7.033], [8.844, 10.292, 10.351], [8.52, 4.809, 8.995], [5.515, 7.483, 11.79], [2.922, 4.879, 6.794], [5.168, 9.394, 6.158], [10.449, 7.977, 7.504], [0.659, 9.892, 14.141], [0.84, 8.941, 5.271], [6.748, 8.818, 9.5], [0.21, 1.48, 11.143], [10.123, 10.117, 12.892], [1.108, 2.833, 11.371], [6.382, 10.398, 5.725], [2.355, 1.893, 7.986], [1.0, 7.672, 10.804], [3.967, 2.231, 10.023], [6.493, 1.682, 11.857], [8.192, 1.866, 5.93], [3.611, 1.526, 11.47], [2.261, 3.598, 6.002], [1.529, 7.178, 9.37], [8.988, 4.465, 5.775], [9.859, 5.221, 11.505], [6.943, 4.831, 11.457], [4.208, 3.306, 22.215], [9.503, 6.647, 16.82], [2.918, 5.059, 22.585], [7.556, 10.852, 14.84], [1.542, 5.058, 21.115], [0.42, 10.309, 20.818], [8.2, 6.802, 20.624], [8.194, 10.303, 20.624], [6.92, 3.155, 16.986], [4.204, 10.306, 22.215], [6.602, 6.866, 17.222], [5.673, 6.807, 20.817], [5.358, 8.556, 22.636], [4.324, 5.038, 18.88], [2.946, 10.307, 20.632], [5.845, 8.86, 17.062], [3.843, 5.839, 16.754], [0.318, 5.048, 17.356], [9.64, 3.496, 16.77], [8.164, 8.555, 22.576], [7.066, 1.629, 19.058], [6.99, 8.692, 18.929], [1.541, 8.559, 21.116], [7.047, 4.991, 18.865], [2.913, 1.557, 22.586], [2.9, 10.16, 18.497], [1.722, 8.474, 18.972], [4.21, 6.806, 22.213], [9.224, 1.021, 15.603], [6.793, 5.058, 21.11], [1.551, 6.769, 17.045], [10.605, 8.559, 22.64], [5.36, 5.057, 22.637], [2.916, 8.559, 22.588], [1.618, 3.333, 16.964], [9.508, 5.057, 18.83], [9.453, 10.306, 22.207], [2.95, 6.81, 20.631], [0.422, 3.309, 20.819], [5.669, 10.309, 20.82], [1.709, 5.036, 18.958], [9.454, 3.308, 22.208], [5.664, 4.894, 17.284], [0.335, 1.644, 16.519], [5.356, 1.558, 22.639], [2.967, 3.396, 18.49], [8.163, 1.559, 22.572], [10.603, 1.558, 22.636], [0.402, 8.39, 17.07], [7.051, 10.702, 17.069], [8.166, 5.06, 22.585], [9.414, 8.725, 18.339], [6.786, 1.558, 21.107], [8.196, 3.316, 20.624], [8.332, 10.452, 18.614], [0.425, 6.81, 20.824], [10.607, 5.056, 22.638], [4.189, 8.402, 18.32], [1.539, 1.558, 21.114], [9.454, 6.806, 22.21], [9.653, 1.445, 18.324], [7.08, 8.987, 15.309], [6.788, 8.558, 21.106], [5.717, 5.591, 15.124], [3.078, 6.73, 18.482], [4.595, 10.761, 17.463], [1.322, 10.296, 17.207], [2.948, 3.304, 20.633], [8.222, 6.824, 18.433], [5.67, 3.309, 20.819], [8.391, 3.26, 18.421], [2.249, 1.556, 18.985], [3.901, 0.087, 14.062], [7.739, 6.984, 14.193], [4.536, 2.951, 17.319], [5.766, 1.65, 16.988], [0.635, 9.231, 10.727], [5.802, 1.315, 15.236], [4.482, 8.301, 15.635], [4.278, 6.595, 15.221], [2.839, 6.472, 14.216], [10.403, 8.914, 15.207]]}, "run_times": ["melt and quench of 2 cells with the learned potential PET-MAD, 64 runs (154 atoms): 1,842 to 5,367 s each on 4 vCPUs (AMD EPYC, Intel Xeon).", "r²SCAN relaxation, 128 runs (154 atoms): 109 to 813 s each on 16 vCPUs (AMD EPYC, Intel Xeon).", "HSE06 single point, 4 runs (154 atoms): 447 to 645 s each on 16 vCPUs (AMD EPYC)."]}